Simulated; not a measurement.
{"formula": "Ta4NbRu5", "space_group": "P4/mmm", "property": "relaxed structure and formation energy", "method": {"name": "r²SCAN", "program": "dft", "known_error": "On alloys and other crystals with few anions or none in our tests, it missed measured formation enthalpies by 0.05 eV per atom and volumes by 1.5% on average. Its competing phases and elements may have used any of our builds. Put on one zero, their energies agreed within 0.13 meV per atom in nine of ten, but about one magnetic run in fifty ended in another state."}, "notes": ["A learned potential took the relaxation's first steps, and DFT finished it. No distortion of lower symmetry was looked for, except any that an order of spins or orbitals brings, so the crystal may be unstable against one.", "The values with spin–orbit coupling rest on a further run, with no atom moved and the spins started along c. All the others leave it out.", "The hull is built from a list of measured and predicted phases of these elements, in the same method. Most of those were relaxed by a learned potential and then loosely by DFT, which in a few left the potential's cell as it was.", "In our tests the cohesive energies of 22 transition metals missed by 0.4 eV per atom on average, and a compound carries its elements' errors in proportion.", "The states at the Fermi level are averaged over about 0.1 eV.", "A label such as Ta1 counts that element's sites, in the structure's order.", "The formation energy is relative to bcc Ta, bcc Nb and hcp Ru.", "Our list of phases has no other structure of this formula, so none was compared."], "caution": "Some of these results are doubtful; see the notes after them.", "structure": {"cell": {"a": 3.05, "c": 17.002}, "sites": [["Ta", "2g", 0, 0, 0.2011], ["Ta", "2g", 0, 0, 0.4003], ["Nb", "1a", 0, 0, 0], ["Ru", "1d", 0.5, 0.5, 0.5], ["Ru", "2h", 0.5, 0.5, 0.1112], ["Ru", "2h", 0.5, 0.5, 0.2977]], "relaxed_in": "r²SCAN", "before_relaxation": {"source": "a calculated one from the Alexandria database", "space_group": "P4/mmm", "cell": {"a": 3.067, "c": 17.151}, "sites": [["Ta", "2g", 0, 0, 0.2014], ["Ta", "2g", 0, 0, 0.4006], ["Nb", "1a", 0, 0, 0], ["Ru", "1d", 0.5, 0.5, 0.5], ["Ru", "2h", 0.5, 0.5, 0.1123], ["Ru", "2h", 0.5, 0.5, 0.2993]]}}, "values": {"formation_energy_eV_per_atom": -0.346, "energy_above_hull_meV_per_atom": 60, "cohesive_energy_eV_per_atom": 7.32, "band_gap_eV": 0.0, "states_at_fermi_level_per_eV_per_atom": 0.75, "unenhanced_sommerfeld_coefficient_mJ_per_K2_per_mol_of_atoms": 1.77, "density_g_per_cm3": 13.88, "volume_Å3_per_atom": 15.81, "magnetic_order": "ferromagnetic", "kind_of_order_is_decided_in_this_method": false, "net_moment_μB_per_formula_unit": 0.25, "formation_energy_with_spin_orbit_eV_per_atom": -0.354, "band_gap_with_spin_orbit_eV": 0.0, "dimensions_of_bonding": 3, "is_polar": false, "nearest_neighbours_Å": {"Ta–Ru": 2.64, "Nb–Ru": 2.87}, "neighbours": {"Ta1": "8 Ru (4 at 2.64 and 4 at 2.71 Å), 5 Ta (4 at 3.05 and 1 at 3.39 Å) and 1 Nb at 3.42 Å", "Ta2": "8 Ru (4 at 2.74 and 4 at 2.77 Å) and 6 Ta (4 at 3.05 and 2 at 3.39 Å)", "Nb": "8 Ru at 2.87 Å, 4 Nb at 3.05 Å and 2 Ta at 3.42 Å", "Ru1": "8 Ta at 2.74 Å and 4 Ru at 3.05 Å", "Ru2": "4 Ta at 2.64 Å, 4 Nb at 2.87 Å and 5 Ru (4 at 3.05 and 1 at 3.17 Å)", "Ru3": "8 Ta (4 at 2.71 and 4 at 2.77 Å) and 5 Ru (4 at 3.05 and 1 at 3.17 Å)"}, "lowest_mixture_of_other_formulas": [{"formula": "TaRu", "space_group": "P2/m", "share_of_atoms": 0.76, "formation_energy_eV_per_atom": -0.429, "structure_is_from": "our own calculations"}, {"formula": "TaNb5Ru6", "space_group": "Immm", "share_of_atoms": 0.24, "formation_energy_eV_per_atom": -0.335, "structure_is_by_analogy": true}], "energy_above_that_mixture_meV_per_atom": 60}, "notes_on_the_results": {"notes": ["The magnetic order is undecided, since the lowest states are too close to rank with confidence. DFT often gives a metal weak moments that the real one lacks, so this one's may not be real.", "Its states at the Fermi level have no value with spin–orbit coupling, since the ground state and the further runs with it and without it don't all have the same net moment, which may or may not be the coupling's doing."]}, "run_times": {"relaxation_and_ground_state": ["The learned potential PET-MAD, first guess at the structure, which DFT may not use (10 atoms): 19 s on 4 vCPUs (AMD EPYC).", "r²SCAN single point, 5 runs (10 atoms): from 12 s (256 k-points, light settings) to 57 s (512 k-points, spin-polarised) on 4 vCPUs (Intel Xeon), summing to 2.3 min.", "r²SCAN single point, 6 runs (20 atoms, 128 k-points, spin-polarised, light settings): 16 to 28 s each on 16 vCPUs, summing to 2.2 min.", "r²SCAN relaxation, 3 runs (10 atoms, 5 steps): from 10 s (512 k-points) to 25 s (512 k-points, spin-polarised) on 16 vCPUs, summing to 54 s.", "r²SCAN single point with band energies (10 atoms, 512 k-points, bands at 162 k-points, spin-polarised): 17 s on 16 vCPUs (AMD EPYC).", "r²SCAN single point with density of states (10 atoms, 162 k-points, 1,296-point k-mesh for the density of states, spin-polarised): 18 s on 16 vCPUs (AMD EPYC).", "r²SCAN+SOC single point with density of states (10 atoms, 162 k-points, 1,296-point k-mesh for the density of states): 35 s on 16 vCPUs (AMD EPYC).", "Together these used 79 vCPU-minutes."]}}